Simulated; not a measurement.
{"capacitor": "A film of polar (Pca2₁) Hf₀.₅Zr₀.₅O₂ (001), 8 cation planes thick, at the polar bulk's lattice, on Ti-ended TiN(111) and under V-ended VN(111)", "model": "It's a periodic stack at 0 K, which starts as one domain with abrupt, coherent interfaces, though the search may move their outermost anions. The two electrodes' slabs touch across the cell's boundary, which shorts the capacitor. The cell's area is 79.2 Å², each plane has 6 of the film's cations, and the electrodes are strained onto it. The alloy is one ordered arrangement, with the same composition in every layer, so its gap can differ from a random alloy's. Unless a change is named, the film starts stoichiometric, with each face ending in half of a plane of O, one for each outermost cation. Polarisation is counted from the cubic fluorite's, with every O kept between its two planes of cations.", "method": "Plane-wave PAW DFT in VASP 6.6.1 at 520 eV, with 2 irreducible k-points, Gaussian smearing of 0.15 eV and no spin. For each face the learned potential PET-MAD proposed structures, from a basin-hopping search of the registry and the outermost atoms' places, at one orientation of the electrode. Where it found several low ones, they were ranked by three DFT steps each, in a film of 6 cation planes whose middle was held as in the bulk. PET-MAD alone chose the two electrodes' registry on each other. The whole stack's atoms and its third cell vector were then relaxed in r²SCAN+rVV10, with PET-MAD proposing the steps. Every other method is a single point on that structure. A barrier is the distance from the Fermi level to the film's band edge, extrapolated to its outermost cations along the straight line of the electrostatic potential at its middle's atoms, whose slope is the field. In a polar (001) fluorite that line is fitted with a tail from each face, which falls to 31% a plane, so its field is the one that the middle would have without the faces' distortions. r²SCAN+rVV10's edges are those of a crystal that repeats the film's middle, on a Γ-centred mesh and without spin–orbit coupling. Each other method's edges are those, moved by its difference from r²SCAN+rVV10 in the bulk. r²SCAN+rVV10, PBEsol, LDA and RPBE, whose gaps are too small, are each self-consistent in the whole stack. The values with HSE06's edges keep r²SCAN+rVV10's potential and Fermi level in the stack. The polarisation is the Berry phase of the crystal that repeats the middle, and the displacement field adds the electrons' response to the film's field, by PBEsol's optical permittivity. A layer's offset is null where it lacks a fifth or more of the bulk's anions. A contact is a pair within 1.2 times the sum of its covalent radii, and isn't a bond where anions lie between two metals.", "known_errors": "These ideal interfaces miss our marks against measured ones, which are rough, oxidised and full of defects. Our 52 barriers with HSE06's edges are a mean of 0.6 eV (28%) off, counting three that we couldn't calculate as wholly wrong, and their changes between electrodes 0.47 eV (94%), with 71% of signs right. In GaN the Fermi level always came out too near the valence band, by up to 1.2 eV. In our own tests, HSE06 in the whole stack differed from its edges alone by a mean of 0.15 eV, and by up to 0.7 (25%). An electrode twice as thick moved two stacks' barriers by up to 0.07 eV (3%), and Quantum ESPRESSO matched VASP's PBEsol barriers to a mean of 0.01 eV (under 1%). The barriers' changes on switching also miss our mark. Eight are a mean of 0.7 eV (130%) from measured ones, which is worse than guessing no change. SrRuO₃'s screening length on BaTiO₃ is 2.1 and 3.4 times two measured ones. An electrode twice as thick moved two stacks' changes by 0.05 eV (14 and 10%). The four built-in voltages that we checked against measurements were a mean of 1.3 V (about 190%) off, and two had the wrong sign. These energies have no measured values to be checked against. Faces of nearly the same energy can have very different barriers, and the search can miss a lower one. Between HfO₂, Hf₀.₅Zr₀.₅O₂ and ZrO₂ on one electrode, beyond the usual shift between those films, 30% of the barriers differed by over 0.25 eV (14% of their mean), and the worst by 2.5 eV, which can reverse the change on switching. So such a difference may come from the face that was found, and not from the film or electrode.", "the_film's_bulk": {"lattice": "stress-free", "atoms_in_its_cell": 12, "that_cell's_r²SCAN+rVV10_edges_A": [5.245, 5.035, 5.057], "angles_deg": [90.0, 90.0, 90.0], "gaps_eV": {"r²SCAN+rVV10": 4.59, "LDA": 3.97, "RPBE": 4.14, "TASK": 5.33, "HSE06": 5.75}, "the_polar_phase's_r²SCAN+rVV10_polarisation_across_the_film_uC_per_cm2": 54.7, "its_PBEsol_optical_permittivity": 5.22}, "the_bottom_electrode": {"crystal": "rock-salt TiN", "face": "Ti-ended TiN(111)", "r²SCAN+rVV10_bulk_a_b_c_A": [4.222, 4.222, 4.222], "principal_strains_to_fit_the_film_percent": [1.4, 1.2], "atomic_planes": 7, "atoms_in_its_first_plane": {"Ti": 10}}, "the_top_electrode": {"crystal": "rock-salt VN", "face": "V-ended VN(111)", "r²SCAN+rVV10_bulk_a_b_c_A": [4.097, 4.097, 4.097], "principal_strains_to_fit_the_film_percent": [4.5, 4.3], "atomic_planes": 9, "atoms_in_its_first_plane": {"V": 10}}, "on_switching": {"about": "Each polarity has its own lowest interfaces, so these include any change in their bonding or registry, which a real electrode may not follow. The effective screening length is ε₀ times the barrier's change over the displacement field's, and is negative where that bonding outweighs the imperfect screening.", "the_bottom_electrode": {"electron_barrier_with_the_polarisation_pointing_away_less_towards_it_eV": {"r²SCAN+rVV10": 0.62, "LDA": 0.49, "RPBE": 0.55, "the_methods_agree_in_sign": "yes", "PBEsol_on_a_finer_k-mesh": 0.51, "r²SCAN+rVV10_with_spin": 0.61}, "r²SCAN+rVV10_effective_screening_length_A": 0.05}, "the_top_electrode": {"electron_barrier_with_the_polarisation_pointing_away_less_towards_it_eV": {"r²SCAN+rVV10": -0.62, "LDA": -0.57, "RPBE": -0.59, "the_methods_agree_in_sign": "yes", "PBEsol_on_a_finer_k-mesh": -0.59, "r²SCAN+rVV10_with_spin": -0.63}, "r²SCAN+rVV10_effective_screening_length_A": -0.051}, "built-in_voltage_as_the_top's_electron_barrier_less_the_bottom's_interpolated_to_no_displacement_field_V": {"r²SCAN+rVV10": 0.64, "LDA": 0.57, "RPBE": 0.61, "the_methods_agree_in_sign": "yes"}, "mean_of_the_two_electron_barriers_upwards_less_downwards_eV": {"r²SCAN+rVV10": 0.62, "LDA": 0.53, "RPBE": 0.57, "the_methods_agree_in_sign": "yes"}, "energy_polarised_upwards_less_downwards_J_per_m2": {"r²SCAN+rVV10": -0.3, "LDA": -0.21, "RPBE": -0.45, "the_methods_agree_in_sign": "yes", "PBEsol_on_a_finer_k-mesh": -0.3, "r²SCAN+rVV10_with_spin": -0.25}, "r²SCAN+rVV10_voltage_on_the_top_electrode_that_would_make_both_equally_stable_to_first_order_V": 0.28}, "polarised_upwards": {"outcome": "It stays polar, with 110% of the bulk's polarisation across its middle.", "between_the_outermost_cation_planes_A": 17.59, "barriers_at_the_bottom_and_top_eV": {"HSE06's edges on r²SCAN+rVV10's line-up": {"for_electrons": [1.42, 2.06], "for_holes": [4.37, 3.72]}, "r²SCAN+rVV10": {"for_electrons": [1.0, 1.64], "for_holes": [3.63, 2.99]}, "LDA": {"for_electrons": [0.77, 1.39], "for_holes": [3.23, 2.62]}, "RPBE": {"for_electrons": [0.86, 1.49], "for_holes": [3.31, 2.68]}, "PBEsol_on_a_finer_k-mesh": {"for_electrons": [0.81, 1.43], "for_holes": [3.25, 2.62]}, "r²SCAN+rVV10_with_spin": {"for_electrons": [0.98, 1.63], "for_holes": [3.65, 3.0]}}, "upward_field_in_the_film_MV_per_cm": {"r²SCAN+rVV10": 3.7, "LDA": 3.5, "RPBE": 3.6}, "r²SCAN+rVV10_in_the_middle": {"upward_polarisation_of_its_structure_at_no_field_uC_per_cm2": 60.1, "upward_displacement_field_uC_per_cm2": 61.8, "strain_across_the_film_percent": -0.3}, "r²SCAN+rVV10_cation_planes_from_the_bottom": {"height_A": [0.0, 2.49, 5.02, 7.54, 10.06, 12.58, 15.09, 17.59], "cations'_offset_above_their_layer's_anions_A": [null, 0.3, 0.31, 0.31, 0.32, 0.32, 0.32, null], "that_offset_in_the_bulk_A": [0.29, 0.29, 0.29, 0.29, 0.29, 0.29, 0.29, 0.29], "states_at_the_Fermi_level_per_eV_and_cation": [0.19, 0.0084, 0.00093, 8e-05, 7.6e-05, 0.00081, 0.0096, 0.17], "cations'_mean_Bader_charge_e": [2.23, 2.67, 2.67, 2.67, 2.67, 2.67, 2.66, 2.15]}, "r²SCAN+rVV10_interfaces": {"bottom": {"outermost_cations_to_the_electrode's_first_plane_A": 2.8, "that_plane's_buckling_A": 0.15, "outermost_non-metals'_heights_beyond_those_cations_A": {"O": [1.41, 1.47, 1.52, 1.54, 1.69, 1.69]}, "contacts_from_the_film_to_the_electrode": [{"pair": "O–Ti", "per_nm2": 22.7, "shortest_and_mean_A": [2.08, 2.15]}, {"pair": "Zr–Ti", "per_nm2": 12.6, "shortest_and_mean_A": [2.93, 3.43]}, {"pair": "Hf–Ti", "per_nm2": 13.9, "shortest_and_mean_A": [2.95, 3.47]}], "Bader_charge_of_the_electrode's_nearer_half_e_per_nm2": 6.19, "outermost_non-metals'_mean_Bader_charges_e": {"O": -1.4}, "search": "PET-MAD relaxed 192 structures, and DFT tried 4. In J/m² over the chosen one they had 0.05, 0.00, 0.08, 0.08 in r²SCAN+rVV10, roughly, and -0.01, 0.00, 0.02, 0.09 on PET-MAD."}, "top": {"outermost_cations_to_the_electrode's_first_plane_A": 2.48, "that_plane's_buckling_A": 0.31, "outermost_non-metals'_heights_beyond_those_cations_A": {"O": [0.33, 0.35, 0.52, 0.54, 0.95, 1.04]}, "contacts_from_the_film_to_the_electrode": [{"pair": "O–V", "per_nm2": 10.1, "shortest_and_mean_A": [1.94, 2.07]}, {"pair": "Zr–V", "per_nm2": 12.6, "shortest_and_mean_A": [2.71, 3.12]}, {"pair": "Hf–V", "per_nm2": 11.4, "shortest_and_mean_A": [2.76, 3.09]}], "Bader_charge_of_the_electrode's_nearer_half_e_per_nm2": 1.55, "outermost_non-metals'_mean_Bader_charges_e": {"O": -1.33}, "search": "PET-MAD relaxed 192 structures, and DFT tried 4. In J/m² over the chosen one they had 0.17, 0.00, 0.14, 0.32 in r²SCAN+rVV10, roughly, and -0.00, 0.00, 0.01, 0.02 on PET-MAD."}}, "r²SCAN+rVV10_structure": {"formula": "O96Hf24Zr24V50N70Ti40", "cell_A": [[5.245, 0.0, 0.0], [0.005, 15.105, 0.0], [-1.514, 1.064, 41.165]], "only_these_atoms_are_printed": "those from 0.7 Å inside the outermost cations' planes to 3.7 Å outside", "atoms_x_y_z_A": "Ti 3.39 11.98 -2.88; Ti 0.79 10.46 -2.86; Ti 0.71 13.50 -2.84; Ti 0.75 4.46 -2.80; Ti 3.40 2.86 -2.79; Ti 3.24 14.99 -2.78; Ti 0.65 1.41 -2.77; Ti 3.30 8.98 -2.76; Ti 3.35 5.93 -2.74; Ti 0.74 7.44 -2.72; O 4.31 10.54 -1.69; O 1.68 12.01 -1.69; O 4.21 1.27 -1.54; O 1.43 14.94 -1.52; O 4.10 13.53 -1.47; O 1.43 9.04 -1.41; Hf 5.09 15.00 -0.06; Zr 2.51 7.53 -0.03; Zr 2.54 2.44 -0.02; Hf 5.17 4.95 -0.01; Hf 5.20 9.90 0.04; Zr 2.57 12.55 0.07; O 3.45 5.89 0.64; O 0.80 1.49 0.69; Hf 0.34 12.61 17.52; Zr 2.94 14.85 17.57; Hf 0.12 7.50 17.58; Hf 0.22 2.49 17.59; Zr 2.74 4.93 17.59; Zr 2.84 9.84 17.67; O 2.03 6.83 17.92; O 4.64 5.64 17.94; O 4.26 11.21 18.11; O 1.76 1.29 18.13; O 4.35 0.99 18.53; O 1.60 11.39 18.63; V 1.93 6.94 19.91; V 4.55 5.53 19.93; V 4.60 14.50 19.97; V 1.95 13.05 19.98; V 4.46 11.41 20.03; V 1.83 0.98 20.05; V 1.88 4.02 20.18; V 4.51 8.43 20.18; V 4.55 2.46 20.19; V 1.93 9.97 20.22; N 0.18 12.89 20.93; N 2.82 14.65 20.94; N 2.77 2.41 20.96; N 0.10 3.99 21.00; N 2.84 5.52 21.01; N 0.15 10.01 21.02; N 2.72 8.42 21.02; N 0.22 6.92 21.02; N 2.82 11.53 21.03; N 0.18 0.95 21.04"}}, "polarised_downwards": {"outcome": "It stays polar, with 89% of the bulk's polarisation across its middle, though at a face it became distorted.", "between_the_outermost_cation_planes_A": 17.45, "barriers_at_the_bottom_and_top_eV": {"HSE06's edges on r²SCAN+rVV10's line-up": {"for_electrons": [0.8, 1.44], "for_holes": [4.93, 4.29]}, "r²SCAN+rVV10": {"for_electrons": [0.38, 1.02], "for_holes": [4.19, 3.55]}, "LDA": {"for_electrons": [0.29, 0.82], "for_holes": [3.67, 3.13]}, "RPBE": {"for_electrons": [0.31, 0.9], "for_holes": [3.81, 3.21]}, "PBEsol_on_a_finer_k-mesh": {"for_electrons": [0.3, 0.85], "for_holes": [3.71, 3.15]}, "r²SCAN+rVV10_with_spin": {"for_electrons": [0.37, 1.0], "for_holes": [4.2, 3.57]}}, "upward_field_in_the_film_MV_per_cm": {"r²SCAN+rVV10": 3.7, "LDA": 3.1, "RPBE": 3.4}, "r²SCAN+rVV10_in_the_middle": {"upward_polarisation_of_its_structure_at_no_field_uC_per_cm2": -48.7, "upward_displacement_field_uC_per_cm2": -47.0, "strain_across_the_film_percent": 0.2}, "r²SCAN+rVV10_cation_planes_from_the_bottom": {"height_A": [0.0, 2.31, 4.82, 7.36, 9.89, 12.42, 14.96, 17.45], "cations'_offset_above_their_layer's_anions_A": [null, -0.17, -0.26, -0.26, -0.26, -0.26, -0.25, null], "that_offset_in_the_bulk_A": [-0.29, -0.29, -0.29, -0.29, -0.29, -0.29, -0.29, -0.29], "states_at_the_Fermi_level_per_eV_and_cation": [0.32, 0.056, 0.013, 0.001, 0.00021, 0.00088, 0.0068, 0.11], "nearest_phase_of_each_pair_of_neighbouring_layers": ["distorted", "polar downwards", "polar downwards", "polar downwards", "polar downwards", "polar downwards", "polar downwards"], "cations'_mean_Bader_charge_e": [1.96, 2.54, 2.64, 2.67, 2.67, 2.67, 2.67, 2.32]}, "r²SCAN+rVV10_interfaces": {"bottom": {"outermost_cations_to_the_electrode's_first_plane_A": 2.63, "that_plane's_buckling_A": 0.19, "outermost_non-metals'_heights_beyond_those_cations_A": {"O": [1.25, 1.27, 1.28, 1.28, 1.45, 1.55]}, "contacts_from_the_film_to_the_electrode": [{"pair": "O–Ti", "per_nm2": 22.7, "shortest_and_mean_A": [2.08, 2.18]}, {"pair": "Hf–Ti", "per_nm2": 12.6, "shortest_and_mean_A": [2.87, 3.27]}, {"pair": "Zr–Ti", "per_nm2": 13.9, "shortest_and_mean_A": [2.88, 3.37]}], "the_film_is_reconstructed_here": "Its atoms under the outermost cations lie up to 0.9 Å from the bulk's sites.", "Bader_charge_of_the_electrode's_nearer_half_e_per_nm2": 5.86, "outermost_non-metals'_mean_Bader_charges_e": {"O": -1.42}, "search": "PET-MAD relaxed 192 structures, and DFT tried 4. In J/m² over the chosen one they had 0.00, 0.08, 0.08, 0.11 in r²SCAN+rVV10, roughly, and 0.00, 0.01, 0.04, 0.08 on PET-MAD."}, "top": {"outermost_cations_to_the_electrode's_first_plane_A": 2.75, "that_plane's_buckling_A": 0.26, "outermost_non-metals'_heights_beyond_those_cations_A": {"O": [1.31, 1.37, 1.38, 1.42, 1.63, 1.71]}, "contacts_from_the_film_to_the_electrode": [{"pair": "O–V", "per_nm2": 22.7, "shortest_and_mean_A": [2.02, 2.18]}, {"pair": "Hf–V", "per_nm2": 12.6, "shortest_and_mean_A": [2.83, 3.38]}, {"pair": "Zr–V", "per_nm2": 12.6, "shortest_and_mean_A": [2.85, 3.37]}], "Bader_charge_of_the_electrode's_nearer_half_e_per_nm2": 4.59, "outermost_non-metals'_mean_Bader_charges_e": {"O": -1.35}, "search": "PET-MAD relaxed 192 structures, and DFT tried 4. In J/m² over the chosen one they had 0.00, 0.11, 0.23, 0.14 in r²SCAN+rVV10, roughly, and 0.00, 0.03, 0.04, 0.08 on PET-MAD."}}, "r²SCAN+rVV10_structure": {"formula": "O96Hf24Zr24Ti40N70V50", "cell_A": [[5.245, 0.0, 0.0], [0.005, 15.105, 0.0], [-1.818, 2.942, 41.106]], "only_these_atoms_are_printed": "those from 0.7 Å inside the outermost cations' planes to 3.7 Å outside", "atoms_x_y_z_A": "N 2.89 7.55 -3.69; N 0.23 9.08 -3.69; Ti 3.77 0.04 -2.73; Ti 1.10 1.54 -2.70; Ti 1.12 13.62 -2.67; Ti 3.68 3.05 -2.66; Ti 1.14 7.58 -2.65; Ti 3.78 6.00 -2.64; Ti 1.06 4.58 -2.59; Ti 3.63 12.09 -2.58; Ti 3.74 9.04 -2.58; Ti 1.09 10.59 -2.54; O 2.00 0.03 -1.55; O 4.59 1.54 -1.45; O 4.48 13.80 -1.28; O 1.90 3.12 -1.28; O 1.92 12.11 -1.27; O 4.56 4.37 -1.25; Zr 2.77 5.01 -0.13; Hf 0.20 12.44 -0.03; Zr 2.75 10.10 -0.03; Hf 0.23 2.76 -0.01; Hf 0.12 7.73 0.02; Zr 3.09 15.02 0.18; Hf 0.07 5.13 17.38; Zr 2.67 2.45 17.43; Hf 0.20 10.11 17.44; Zr 2.82 12.57 17.47; Hf 0.20 0.06 17.49; Zr 2.87 7.49 17.50; O 3.98 6.05 18.76; O 1.26 1.39 18.82; O 3.85 15.07 18.84; O 1.28 7.36 18.87; O 0.98 4.44 19.08; O 3.58 2.92 19.16; V 2.26 15.05 20.09; V 4.61 10.60 20.10; V 4.88 7.52 20.10; V 2.01 11.95 20.13; V 1.90 8.88 20.17; V 4.56 13.63 20.18; V 4.40 1.27 20.29; V 1.87 6.06 20.30; V 4.62 4.35 20.31; V 1.82 3.07 20.35; N 2.86 10.43 20.97; N 0.26 12.08 21.01; N 3.01 7.49 21.06; N 0.14 9.08 21.10; N 0.34 14.95 21.12; N 2.78 13.51 21.12"}}, "notes_on_the_results": {"doubts": ["Spin moves one of its differences of energy by 0.24 eV a cell (by 16%), as is shown beside it."]}, "run_times": ["r²SCAN+rVV10 relaxation of the film's bulk crystal in VASP (12 atoms): 974 s on 32 vCPUs (AMD EPYC).", "r²SCAN+rVV10, PBEsol, LDA, RPBE, TASK band edges of the film's bulk crystal in VASP (12 atoms): 110 s on 32 vCPUs (AMD EPYC).", "HSE06 band edges of the film's bulk crystal in VASP (12 atoms): 2,856 s on 32 vCPUs (AMD EPYC).", "r²SCAN+rVV10 Berry phases and PBEsol optical permittivity of the film's bulk crystal in VASP (12 atoms): 1,084 s on 32 vCPUs (AMD EPYC).", "r²SCAN+rVV10 relaxation of an electrode's bulk crystal in VASP, 2 runs (8 atoms): 736 to 752 s each on 16 vCPUs (AMD EPYC).", "search for an interface's structure with the learned potential PET-MAD, 4 runs (142 to 162 atoms): 795 to 1,078 s each on 32 vCPUs (AMD EPYC).", "first relaxation of a capacitor with the learned potential PET-MAD, 16 runs (178 to 304 atoms): 22 to 64 s each on 8 vCPUs (AMD EPYC, Intel Xeon).", "r²SCAN+rVV10 relaxation of a capacitor in VASP, with steps from PET-MAD, 22 runs (178 to 304 atoms): 2,829 to 21,294 s each on 32 vCPUs (AMD EPYC, Intel Xeon).", "search for the contact between two electrodes with the learned potential PET-MAD (160 atoms): 89 s on 32 vCPUs (AMD EPYC).", "r²SCAN+rVV10 single point of a capacitor in VASP, with Bader charges by critic2, 2 runs (304 atoms): 3,583 to 5,351 s each on 32 vCPUs (AMD EPYC, Intel Xeon).", "PBEsol, LDA, RPBE single points of a capacitor in VASP, 2 runs (304 atoms): 5,287 to 5,862 s each on 32 vCPUs (Intel Xeon).", "PBEsol single point of a capacitor in VASP, 2 runs (304 atoms): 5,087 to 9,322 s each on 32 vCPUs (Intel Xeon).", "r²SCAN+rVV10 single point of a capacitor with spin in VASP, 2 runs (304 atoms): 12,820 to 21,287 s each on 32 vCPUs (AMD EPYC).", "single points of a capacitor in VASP, with no result, 2 runs: 5,735 to 5,792 s each on 32 vCPUs (AMD EPYC, Intel Xeon).", "r²SCAN+rVV10 band edges and Berry phase of a crystal that repeats the film's middle in VASP, 2 runs (12 atoms): 90 to 225 s each on 32 vCPUs (AMD EPYC, Intel Xeon)."]}